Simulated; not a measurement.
{"formula": "Hf6Sn2B", "space_group": "P-62m", "property": "relaxed structure and formation energy", "method": {"name": "r²SCAN", "program": "dft", "known_error": "On alloys and other crystals with few anions or none in our tests, it missed measured formation enthalpies by 0.05 eV per atom and volumes by 1.5% on average. Its competing phases and elements may have used any of our builds. Put on one zero, their energies agreed within 0.13 meV per atom in nine of ten, but about one magnetic run in fifty ended in another state."}, "notes": ["A learned potential took the relaxation's first steps, and DFT finished it. No distortion of lower symmetry was looked for, except any that an order of spins or orbitals brings, so the crystal may be unstable against one.", "The values with spin–orbit coupling rest on a further run, with no atom moved. All the others leave it out.", "The hull is built from a list of measured and predicted phases of these elements, in the same method. Most of those were relaxed by a learned potential and then loosely by DFT, which in a few left the potential's cell as it was.", "In our tests the cohesive energies of 22 transition metals missed by 0.4 eV per atom on average, and a compound carries its elements' errors in proportion.", "The states at the Fermi level are averaged over about 0.1 eV.", "A label such as Hf1 counts that element's sites, in the structure's order.", "Our list of phases has no other structure of this formula, so none was compared.", "r²SCAN puts grey tin, the reference for Sn, about 0.1 eV per atom too far below white tin, the metal (against the real difference in Mehl et al., arXiv:2010.07168). So a metal's formation energy can be about 0.1 eV too high for each Sn atom, as our fit to measured intermetallics also finds, with a wide scatter. That changes its energy above the hull only where elemental Sn is a competing phase."], "structure": {"cell": {"a": 7.551, "c": 3.63}, "sites": [["Hf", "3f", 0.3894, 0, 0], ["Hf", "3g", 0.7698, 0, 0.5], ["B", "1a", 0, 0, 0], ["Sn", "2d", "1/3", "2/3", 0.5]], "relaxed_in": "r²SCAN", "before_relaxation": {"source": "a guess, made by putting other elements into a known structure and scaling its cell", "space_group": "P-62m", "cell": {"a": 7.453, "c": 3.724}, "sites": [["Hf", "3f", 0.3882, 0, 0], ["Hf", "3g", 0.7581, 0, 0.5], ["B", "1a", 0, 0, 0], ["Sn", "2d", "1/3", "2/3", 0.5]]}}, "values": {"formation_energy_eV_per_atom": -0.454, "energy_above_hull_meV_per_atom": 0, "cohesive_energy_eV_per_atom": 6.11, "band_gap_eV": 0.0, "states_at_fermi_level_per_eV_per_atom": 0.41, "unenhanced_sommerfeld_coefficient_mJ_per_K2_per_mol_of_atoms": 0.98, "density_g_per_cm3": 12.22, "volume_Å3_per_atom": 19.91, "magnetic_order": "none", "formation_energy_with_spin_orbit_eV_per_atom": -0.456, "band_gap_with_spin_orbit_eV": 0.0, "states_at_fermi_level_with_spin_orbit_per_eV_per_atom": 0.42, "dimensions_of_bonding": 3, "is_polar": false, "nearest_neighbours_Å": {"Hf–B": 2.51, "Hf–Sn": 2.96}, "neighbours": {"Hf1": "1 B at 2.94 Å, 4 Sn at 2.96 Å and 8 Hf (4 at 3.14, 2 at 3.40 and 2 at 3.63 Å)", "Hf2": "2 B at 2.51 Å (92° apart), 2 Sn at 2.98 Å and 10 Hf at 3.01 to 3.63 Å", "B": "9 Hf (6 at 2.51 and 3 at 2.94 Å)", "Sn": "9 Hf (6 at 2.96 and 3 at 2.98 Å)"}, "shortest_distances_of_other_pairs_Å": {"Sn–Sn": 3.63}, "lowest_mixture_of_other_formulas": [{"formula": "Hf5Sn3B", "space_group": "P6_3/mcm", "share_of_atoms": 0.667, "formation_energy_eV_per_atom": -0.59, "structure_is_by_analogy": true}, {"formula": "Hf", "share_of_atoms": 0.278}, {"formula": "HfB2", "space_group": "P6/mmm", "share_of_atoms": 0.056, "formation_energy_eV_per_atom": -1.07, "structure_is_from": "the Materials Project"}], "energy_above_that_mixture_meV_per_atom": -1}, "notes_on_the_results": {"notes": ["The formation energy is relative to hcp Hf, grey Sn and α-rhombohedral B.", "No lower state came from starting with parallel or opposed spins."]}, "run_times": {"relaxation_and_ground_state": ["The learned potential PET-MAD, first guess at the structure, which DFT may not use (9 atoms): 18 s on 4 vCPUs (AMD EPYC).", "r²SCAN single point, 9 runs: from 15 s (9 atoms, 250 k-points, light settings) to 49 s (18 atoms, 5×5×5 k-mesh, spin-polarised, light settings) on 4 vCPUs (AMD EPYC), summing to 4.0 min.", "r²SCAN single point, 3 runs (18 atoms, spin-polarised, light settings): from 29 s (5×5×5 k-mesh) to 36 s (180 k-points) on 16 vCPUs (AMD EPYC), summing to 1.7 min.", "r²SCAN relaxation (9 atoms, 250 k-points, 5 steps): 29 s on 4 vCPUs (AMD EPYC).", "r²SCAN single point with band energies (9 atoms, 297 k-points, bands at 132 k-points): 17 s on 16 vCPUs (AMD EPYC).", "r²SCAN single point with density of states (9 atoms, 128 k-points, 1,024-point k-mesh for the density of states): 27 s on 4 vCPUs (AMD EPYC).", "r²SCAN+SOC single point with density of states (9 atoms, 128 k-points, 1,024-point k-mesh for the density of states): 31 s on 16 vCPUs (AMD EPYC).", "Together these used 61 vCPU-minutes."]}}